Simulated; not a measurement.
{"formula": "Pb3CdI2Cl6", "space_group": "C2/m", "property": "relaxed structure and formation energy", "method": {"name": "r²SCAN+rVV10", "program": "dft"}, "notes": ["A learned potential took the relaxation's first steps, and DFT finished it. No distortion of lower symmetry was looked for, except any that an order of spins or orbitals brings, so the crystal may be unstable against one.", "The values with spin–orbit coupling rest on a further run, with no atom moved. All the others leave it out. In our tests on four compounds of Pb, formation energies lay 0.12 eV per atom below measured enthalpies on average without the coupling, and 0.03 below with it.", "The hull is built from a list of measured and predicted phases of these elements, in the same method. Most of those were relaxed by a learned potential and then loosely by DFT, which in a few left the potential's cell as it was.", "Without spin–orbit coupling, which lowers free atoms of Tl, Pb, Bi and Po, the cohesive energy is too high.", "A label such as Pb1 counts that element's sites, in the structure's order.", "The formation energy is relative to fcc Pb, hcp Cd, solid I₂ and Cl₂ molecules.", "Our list of phases has no other structure of this formula, so none was compared.", "Without spin–orbit coupling, the gap in r²SCAN+rVV10 of a halide of Tl or Pb is typically about 10% too narrow.", "With spin–orbit coupling a gap in r²SCAN+rVV10 is usually too narrow, so it needn't be nearer the real one than the gap without."], "structure": {"cell": {"a": 14.697, "b": 8.111, "c": 6.679, "beta": 95.06}, "sites": [["Pb", "2a", 0, 0, 0], ["Pb", "4f", 0.25, 0.25, 0.5], ["Cd", "2d", 0, 0.5, 0.5], ["I", "4i", 0.1948, 0, 0.8341], ["Cl", "4i", 0.3453, 0, 0.2887], ["Cl", "8j", 0.0696, 0.2579, 0.2795]], "relaxed_in": "r²SCAN+rVV10", "before_relaxation": {"source": "a calculated one from the Alexandria database", "space_group": "C2/m", "cell": {"a": 14.834, "b": 8.327, "c": 6.817, "beta": 95.78}, "sites": [["Pb", "2a", 0, 0, 0], ["Pb", "4f", 0.25, 0.25, 0.5], ["Cd", "2d", 0, 0.5, 0.5], ["I", "4i", 0.192, 0, 0.823], ["Cl", "4i", 0.3429, 0, 0.2955], ["Cl", "8j", 0.0691, 0.2565, 0.2799]]}}, "values": {"formation_energy_eV_per_atom": -1.186, "energy_above_hull_meV_per_atom": 90, "cohesive_energy_eV_per_atom": 2.97, "band_gap_eV": 2.75, "gap_is_direct": false, "least_direct_gap_eV": 2.78, "density_g_per_cm3": 5.03, "volume_Å3_per_atom": 33.05, "magnetic_order": "none", "formation_energy_with_spin_orbit_eV_per_atom": -1.113, "band_gap_with_spin_orbit_eV": 2.36, "least_direct_gap_with_spin_orbit_eV": 2.4, "dimensions_of_bonding": 3, "is_polar": false, "nearest_neighbours_Å": {"Cd–Cl": 2.57, "Pb–Cl": 2.9, "Pb–I": 3.16}, "neighbours": {"Pb1": "4 Cl at 2.93 Å and 2 I at 3.16 Å [PbCl₄I₂ octahedron, angles 87 to 93°]", "Pb2": "4 Cl (2 at 2.90 and 2 at 2.92 Å) and 2 I at 3.17 Å [PbCl₄I₂ octahedron, angles 77 to 103°]", "Cd": "6 Cl (2 at 2.57 and 4 at 2.71 Å) [CdCl₆ octahedron, angles 87 to 93°]", "I": "3 Pb (1 at 3.16 and 2 at 3.17 Å)", "Cl1": "1 Cd at 2.57 Å and 2 Pb at 2.90 Å", "Cl2": "1 Cd at 2.71 Å and 2 Pb at 2.92 and 2.93 Å"}, "lowest_mixture_of_other_formulas": [{"formula": "PbCl2", "space_group": "Pnma", "share_of_atoms": 0.75, "formation_energy_eV_per_atom": -1.464, "structure_is_from": "the Materials Project"}, {"formula": "CdI2", "space_group": "P6_3mc", "share_of_atoms": 0.25, "formation_energy_eV_per_atom": -0.71, "structure_is_from": "the Materials Project"}], "energy_above_that_mixture_meV_per_atom": 90}, "notes_on_the_results": {"notes": ["Through its 2 I and 4 Cl, Pb1 shares corners with 8 Pb (Pb–Cl/I–Pb 123 to 124°) and 4 Cd. Through its 2 I and 4 Cl, Pb2 shares edges with 2 Pb and 2 Cd, and corners with 4 Pb (Pb–Cl/I–Pb 123 to 124°). Through its 6 Cl, Cd shares edges with 4 Pb, and corners with 4 Pb.", "No moments survive from a start with parallel spins.", "The band gap is indirect, from a point near k = (0, 0.27, 0) to Γ. At their nearest, the two edges' k-points lie 0.21 Å⁻¹ apart. The least direct gap lies at Γ. Here k is in the reciprocal axes of the conventional cell."], "on_the_method": {"known_error": "On compounds with a large volume per atom in our tests, it missed measured formation enthalpies by 0.06 eV per atom and volumes by 1.7% on average. Its competing phases and elements may have used any of our builds. Put on one zero, their energies agreed within 0.13 meV per atom in nine of ten, but about one magnetic run in fifty ended in another state."}}, "run_times": {"relaxation_and_ground_state": ["The learned potential PET-MAD, first guess at the structure, which DFT may not use (12 atoms): 11 s on 4 vCPUs (AMD EPYC).", "r²SCAN+rVV10 single point, 2 runs (12 atoms): 8 s (18 k-points) and 25 s (24 k-points, spin-polarised) on 4 vCPUs (Intel Xeon).", "r²SCAN+rVV10 single point (12 atoms, 96 k-points): 7 s on 16 vCPUs (Intel Xeon).", "r²SCAN+rVV10 relaxation (12 atoms, 24 k-points, 6 steps): 17 s on 16 vCPUs (Intel Xeon).", "r²SCAN+rVV10 single point with band energies (12 atoms, 30 k-points, bands at 66 k-points): 18 s on 16 vCPUs (Intel Xeon).", "r²SCAN+rVV10 single point with band energies (12 atoms, 30 k-points, bands at 13 k-points): 20 s on 4 vCPUs (Intel Xeon).", "r²SCAN+rVV10+SOC single point with band energies, 2 runs (12 atoms, 18 k-points): 16 s (bands at 10 k-points) and 19 s (with a search for the band edges over many further k-points) on 16 vCPUs (Intel Xeon).", "Together these used 25 vCPU-minutes."]}}